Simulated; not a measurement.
{"material": "amorphous SiO₂/largely crystalline HfO₂ with an oxide layer of 75% Ca and 25% Ti", "family": "dipole layers between amorphous silica and largely crystalline hafnia", "design": {"dopant": "Ti", "codopant": "Ca", "share": 75}, "added_cations_1e14_per_cm2": {"Ca": 5.44, "Ti": 1.81}, "method": "Learned potentials made this structure. NEP89 quenched the two films, and PET-MAD relaxed them, and then, with every mass set to 25 u, melted the middle of the stack at 5000 K, held it at 3200 K for 4.5 ps, cooled it to 1400 K in 9 ps and then to 100 K, and relaxed it. r²SCAN at 500 eV (PAW, Γ point, dipole correction) then relaxed it for up to 12 steps, towards 0.12 eV/Å. Atoms tagged 0 stayed where the potentials put them, and those tagged 2 moved as one body. The undoped stacks' and crystalline oxides' values were calculated beforehand in the DFT code, with the same PAW files. A threshold shift is the vacuum step of a blank, which is the same stack with a layer of HfO₂, less this stack's.", "check_against_measurements": "This method missed its check: for six elements, differences between mean shifts were 0.32 V off, where 0.25 was allowed and predicting no change gives 0.44. That supports a large change's direction, and not its size. The other quantities are unchecked. No measured shift was compared for Ca. Measured with Ti alone, in other stacks: about +0.25 V for 1 nm of its oxide (Maeng et al., Applied Physics Letters 96, 082905, 2010).", "limits": "There is no silicon channel, gate metal or fixed charge, and the layer was put at the interface by hand. The potentials have no explicit long-range electrostatics. PET-MAD's energies favour large dipoles more than r²SCAN's do, so it probably exaggerates differences between layers. The slab's free faces can set its gap. The melt's height is fixed by an assumed volume for each oxide, which the added thickness mostly repeats.", "note": "This is one small glass. Its step scatters from glass to glass by 0.6 to 1.2 V, depending on the layer, so only the mean of many is a prediction. A state's shares are as the DFT code divides it among the atoms, and another division would give other shares.", "zero_of_the_shifts": "The blank only adds HfO₂ to HfO₂, which should shift nothing, yet its vacuum step lies 0.26 ± 0.05 V from that of the stack with no layer, for an unknown cause. So the zero of these shifts is unsure by about that much, and those from the blank were mostly more negative than the measured ones.", "threshold_shift_of_all_cells_V": {"mean": -0.563, "standard_error": 0.072, "cells": 128, "mean_from_the_stack_with_no_layer": -0.298}, "r2SCAN": {"vacuum_step_hafnia_less_silica_eV": -0.723, "slab_gap_eV": 3.228, "highest_filled_state_shares": {"O": 0.94, "Si": 0.0, "Hf": 0.04, "Ca": 0.01, "Ti": 0.0}, "lowest_empty_state_shares": {"O": 0.23, "Si": 0.01, "Hf": 0.02, "Ca": 0.01, "Ti": 0.73}, "threshold_shift_V": 0.269, "largest_force_left_eV_per_angstrom": 0.122, "dopants": {"Ca": {"effective_coordination_number": 4.92, "oxygen_bond_angstrom": 2.341, "share_of_its_oxygens_on_Si": 0.39, "share_of_its_oxygens_on_Hf": 0.74}, "Ti": {"effective_coordination_number": 4.62, "oxygen_bond_angstrom": 1.884, "share_of_its_oxygens_on_Si": 0.5, "share_of_its_oxygens_on_Hf": 0.5}}, "Si_O_Si_bridges": 42, "oxygens_on_one_Si": 12, "O_O_bonds": 0}, "structure_from_the_learned_potentials": {"cell_angstrom": [10.5, 10.5, 29.0], "elements": "O O Si Si Si O O O Si O O Si O O Si O Si O Si Si O O O O O Si O Si O O O O Si O Si Si O O Si O O O O Si O O O O O O Si O O Si O O O O O O Si O Si O Si Si O O O Si Si O O O O O O O Hf O O Hf O Hf O Hf Hf O Hf O Hf Hf O O Hf O O O Hf O O O O O O Hf O O Hf O O Hf O O Hf O Hf O Hf O Hf Hf Hf O Hf O Hf O O O Hf O O O O O O O O O Hf O O Hf O O Ca O O O O Ca Ti O O O O Ca Ca Ca Ca Ti", "tags": "111000111001100110111010000111100000001000100111101011110011111010111000221111211121221112211211222122211221112111112111122122111212121122111112111111111111111111", "positions_angstrom": [[3.262, 9.365, 12.775], [9.302, 1.014, 10.597], [0.722, 6.147, 11.088], [5.177, 0.056, 6.989], [10.236, 8.836, 7.374], [8.065, 0.122, 8.688], [2.365, 3.566, 12.97], [2.086, 0.012, 10.698], [7.743, 3.443, 13.992], [1.141, 4.42, 7.768], [4.697, 5.555, 5.808], [1.307, 3.261, 11.805], [6.709, 1.13, 10.898], [2.021, 5.082, 5.403], [1.091, 3.98, 6.202], [0.544, 9.295, 12.32], [4.797, 8.948, 12.504], [6.965, 6.523, 6.951], [9.101, 10.106, 9.794], [4.794, 5.212, 9.497], [1.21, 6.428, 9.564], [5.476, 10.496, 8.552], [8.143, 6.824, 9.335], [4.266, 1.364, 6.589], [8.49, 2.088, 6.959], [3.159, 6.142, 5.934], [2.283, 10.496, 5.618], [5.443, 0.409, 10.135], [1.629, 6.735, 12.292], [1.819, 2.533, 10.429], [5.095, 6.828, 9.732], [9.384, 10.019, 6.578], [2.674, 8.983, 6.132], [4.204, 9.258, 6.709], [2.622, 1.268, 6.602], [8.585, 3.684, 6.615], [8.774, 4.814, 7.795], [2.877, 6.382, 7.521], [2.562, 1.265, 9.779], [6.706, 0.15, 6.382], [2.934, 7.616, 5.25], [1.292, 8.655, 6.963], [1.678, 0.74, 13.445], [8.154, 0.487, 7.11], [1.854, 2.555, 6.023], [8.392, 9.035, 10.796], [3.246, 4.749, 9.447], [5.199, 9.577, 11.052], [5.382, 4.885, 11.023], [9.471, 7.399, 7.182], [6.07, 5.396, 15.238], [7.084, 4.106, 6.024], [7.15, 6.897, 11.676], [8.121, 1.474, 11.684], [6.288, 4.28, 14.058], [4.718, 7.274, 12.363], [10.009, 3.853, 5.769], [5.543, 4.683, 8.172], [5.726, 9.31, 13.753], [9.795, 6.873, 11.392], [8.398, 7.422, 10.8], [6.986, 6.748, 15.143], [1.932, 10.11, 12.262], [2.164, 1.002, 8.161], [5.64, 6.509, 11.266], [2.068, 5.464, 8.584], [0.557, 4.574, 11.22], [4.159, 1.426, 10.104], [8.827, 4.58, 14.492], [8.352, 6.4, 7.814], [6.032, 5.204, 6.698], [10.206, 9.215, 8.955], [9.277, 3.267, 22.106], [1.771, 10.128, 21.487], [1.944, 1.602, 19.76], [9.41, 5.35, 16.991], [3.221, 9.333, 16.55], [1.386, 8.555, 14.77], [3.214, 8.528, 21.935], [10.079, 5.133, 19.932], [7.356, 6.857, 21.266], [0.956, 9.462, 16.479], [9.856, 8.612, 23.75], [5.766, 3.597, 20.667], [1.802, 1.533, 23.412], [2.983, 1.491, 21.749], [8.398, 8.747, 18.063], [4.991, 5.673, 20.81], [9.891, 1.663, 16.859], [4.031, 3.31, 21.901], [8.588, 1.349, 21.901], [0.342, 10.403, 19.825], [9.187, 7.989, 13.908], [6.712, 4.684, 22.646], [5.74, 10.479, 20.753], [0.05, 2.423, 12.435], [9.668, 6.962, 21.864], [7.114, 7.674, 23.677], [5.839, 6.548, 22.725], [9.891, 1.709, 20.221], [9.782, 10.103, 21.61], [1.407, 3.484, 21.612], [1.883, 8.579, 23.565], [6.813, 1.836, 21.014], [4.097, 1.955, 16.959], [0.528, 6.854, 23.325], [1.625, 6.743, 21.627], [4.48, 1.547, 20.049], [6.02, 7.291, 19.724], [2.242, 4.882, 19.732], [1.794, 4.959, 23.635], [3.275, 0.813, 18.327], [0.484, 3.253, 17.68], [9.981, 0.12, 15.373], [0.39, 4.424, 15.842], [1.774, 9.725, 18.554], [8.622, 5.171, 21.866], [9.716, 8.11, 16.637], [0.69, 3.439, 19.674], [4.84, 6.995, 18.087], [0.873, 6.744, 19.667], [2.925, 5.104, 21.926], [0.414, 3.316, 23.306], [2.841, 7.888, 20.123], [8.284, 8.471, 22.272], [9.798, 1.351, 23.594], [3.273, 8.224, 18.21], [7.638, 4.402, 20.206], [9.685, 10.485, 18.054], [7.281, 10.264, 22.27], [7.828, 4.645, 18.2], [9.818, 5.142, 23.646], [0.137, 2.56, 15.086], [5.298, 8.319, 21.488], [10.16, 8.388, 19.538], [4.529, 9.77, 19.044], [3.844, 6.695, 22.987], [4.21, 10.452, 22.173], [1.468, 0.949, 16.809], [7.136, 9.415, 16.719], [8.986, 6.598, 15.349], [5.716, 3.797, 18.727], [8.369, 2.737, 17.723], [0.59, 10.201, 23.2], [7.731, 2.162, 15.012], [0.419, 6.094, 14.688], [3.901, 4.827, 17.561], [4.566, 5.951, 15.362], [2.338, 4.323, 15.855], [8.692, 0.576, 12.951], [7.108, 9.161, 19.738], [5.286, 8.305, 15.758], [10.349, 1.191, 13.715], [7.58, 6.824, 18.472], [6.512, 4.619, 16.596], [1.716, 6.991, 17.863], [7.882, 2.924, 12.414], [7.851, 9.802, 14.541], [2.647, 2.172, 15.099], [6.331, 2.238, 16.838], [2.887, 5.56, 13.864], [0.453, 7.822, 13.45]]}, "structure_after_r2SCAN": {"cell_angstrom": [10.5, 10.5, 29.0], "elements": "O O Si Si Si O O O Si O O Si O O Si O Si O Si Si O O O O O Si O Si O O O O Si O Si Si O O Si O O O O Si O O O O O O Si O O Si O O O O O O Si O Si O Si Si O O O Si Si O O O O O O O Hf O O Hf O Hf O Hf Hf O Hf O Hf Hf O O Hf O O O Hf O O O O O O Hf O O Hf O O Hf O O Hf O Hf O Hf O Hf Hf Hf O Hf O Hf O O O Hf O O O O O O O O O Hf O O Hf O O Ca O O O O Ca Ti O O O O Ca Ca Ca Ca Ti", "tags": "111000111001100110111010000111100000001000100111101011110011111010111000221111211121221112211211222122211221112111112111122122111212121122111112111111111111111111", "positions_angstrom": [[3.042, 9.15, 12.663], [9.201, 0.948, 10.629], [0.631, 6.03, 11.035], [5.177, 0.056, 6.989], [10.236, 8.836, 7.374], [8.065, 0.122, 8.688], [2.171, 3.403, 12.914], [1.946, -0.108, 10.616], [7.537, 3.193, 14.092], [1.141, 4.42, 7.768], [4.697, 5.555, 5.808], [1.115, 3.131, 11.748], [6.593, 1.043, 10.872], [2.021, 5.082, 5.403], [1.091, 3.98, 6.202], [0.344, 9.142, 12.21], [4.604, 8.831, 12.446], [6.965, 6.523, 6.951], [9.066, 10.056, 9.794], [4.773, 5.171, 9.492], [1.173, 6.397, 9.552], [5.476, 10.496, 8.552], [8.072, 6.786, 9.325], [4.266, 1.364, 6.589], [8.49, 2.088, 6.959], [3.159, 6.142, 5.934], [2.283, 10.496, 5.618], [5.332, 0.327, 10.135], [1.518, 6.593, 12.256], [1.681, 2.429, 10.39], [5.049, 6.785, 9.734], [9.384, 10.019, 6.578], [2.674, 8.983, 6.132], [4.204, 9.258, 6.709], [2.622, 1.268, 6.602], [8.585, 3.684, 6.615], [8.774, 4.814, 7.795], [2.877, 6.382, 7.521], [2.468, 1.181, 9.778], [6.706, 0.15, 6.382], [2.934, 7.616, 5.25], [1.292, 8.655, 6.963], [1.495, 0.569, 13.319], [8.154, 0.487, 7.11], [1.854, 2.555, 6.023], [8.328, 8.97, 10.752], [3.222, 4.716, 9.444], [5.068, 9.484, 11.025], [5.374, 4.82, 11.001], [9.471, 7.399, 7.182], [5.786, 5.146, 15.328], [7.084, 4.106, 6.024], [7.08, 6.855, 11.681], [7.973, 1.349, 11.686], [6.055, 3.93, 14.236], [4.618, 7.168, 12.336], [10.009, 3.853, 5.769], [5.543, 4.683, 8.172], [5.448, 9.23, 13.736], [9.707, 6.761, 11.349], [8.319, 7.365, 10.79], [6.736, 6.468, 15.127], [1.743, 9.933, 12.155], [2.164, 1.002, 8.161], [5.581, 6.442, 11.265], [2.068, 5.464, 8.584], [0.416, 4.462, 11.128], [4.048, 1.331, 10.144], [8.617, 4.339, 14.518], [8.352, 6.4, 7.814], [6.032, 5.204, 6.698], [10.206, 9.215, 8.955], [8.592, 2.83, 21.919], [1.087, 9.691, 21.3], [1.282, 1.186, 19.546], [9.218, 5.241, 16.911], [2.821, 9.083, 16.522], [1.089, 8.364, 14.684], [2.529, 8.091, 21.749], [9.374, 4.703, 19.662], [6.678, 6.43, 21.09], [0.479, 9.286, 16.339], [9.171, 8.174, 23.564], [5.068, 3.209, 20.462], [1.117, 1.096, 23.225], [2.298, 1.054, 21.562], [7.89, 8.473, 17.945], [4.296, 5.263, 20.629], [9.331, 1.47, 16.618], [3.346, 2.873, 21.715], [7.904, 0.912, 21.714], [-0.243, 10.004, 19.652], [8.938, 7.775, 13.751], [6.028, 4.247, 22.46], [5.08, 10.047, 20.612], [-0.151, 2.303, 12.366], [8.983, 6.524, 21.678], [6.43, 7.238, 23.49], [5.154, 6.111, 22.538], [9.258, 1.28, 20.085], [9.098, 9.666, 21.424], [0.722, 3.046, 21.426], [1.198, 8.142, 23.379], [6.151, 1.426, 20.784], [3.775, 1.331, 16.718], [-0.156, 6.417, 23.139], [0.941, 6.306, 21.44], [3.764, 0.985, 19.884], [5.448, 6.985, 19.539], [1.544, 4.478, 19.613], [1.11, 4.522, 23.448], [2.781, 0.356, 18.067], [0.034, 2.964, 17.504], [9.638, -0.095, 15.18], [0.113, 4.192, 15.739], [1.21, 9.314, 18.358], [7.937, 4.734, 21.68], [9.26, 7.935, 16.473], [0.004, 2.915, 19.513], [4.286, 6.578, 17.949], [0.309, 6.299, 19.427], [2.241, 4.667, 21.74], [-0.271, 2.879, 23.12], [2.123, 7.481, 19.919], [7.6, 8.034, 22.085], [9.113, 0.914, 23.407], [2.724, 7.806, 18.045], [6.901, 4.081, 19.944], [9.205, 10.256, 17.832], [6.597, 9.828, 22.083], [7.713, 4.527, 18.147], [9.134, 4.705, 23.46], [-0.111, 2.321, 14.951], [4.614, 7.882, 21.302], [9.62, 8.001, 19.321], [4.055, 9.179, 18.947], [3.159, 6.258, 22.8], [3.525, 10.015, 21.987], [1.089, 0.698, 16.668], [6.678, 9.19, 16.601], [8.741, 6.406, 15.205], [4.655, 3.229, 18.61], [7.995, 2.54, 17.745], [-0.095, 9.764, 23.013], [7.649, 1.932, 15.16], [0.178, 5.874, 14.548], [3.117, 4.562, 17.728], [4.306, 5.742, 15.264], [2.043, 4.035, 15.766], [8.462, 0.386, 12.911], [6.606, 8.797, 19.634], [4.902, 8.1, 15.662], [10.165, 0.986, 13.587], [7.109, 6.582, 18.323], [6.217, 4.425, 16.729], [1.286, 6.433, 17.669], [7.668, 2.736, 12.511], [7.577, 9.559, 14.468], [2.394, 1.904, 15.005], [5.838, 2.122, 16.939], [2.615, 5.352, 13.873], [0.224, 7.63, 13.339]]}, "run_times": ["melt and quench of 2 cells with the learned potential PET-MAD, 64 runs (162 atoms): 3,599 to 6,695 s each on 4 vCPUs (AMD EPYC, Intel Xeon).", "r²SCAN relaxation, 128 runs (162 atoms): 122 to 796 s each on 16 vCPUs (AMD EPYC, Intel Xeon).", "HSE06 single point, 4 runs (162 atoms): 448 to 781 s each on 16 vCPUs (AMD EPYC, Intel Xeon)."]}